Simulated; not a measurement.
{"fragment": "SiHI2", "formula": "SiHI2", "covered_by": "(Cp)*, 6 in the cell, or 3.6 a nm²", "abbreviations": {"Cp": "cyclopentadienyl, C5H5"}, "face": "tetragonal MoSi₂(112)", "about": "Part of a network of reactions for the thermal atomic layer deposition of MoSi2 on itself. The slab was cut from the crystal at rev-vdW-DF2's lattice (a = 3.215, c = 7.867 Å), and is 8.3 Å thick, with its lowest 57% of atoms held and Si outermost. In rev-vdW-DF2 it had the lowest surface energy of 19 endings of 9 low-index faces that aren't polar, each in its smallest cell, at chemical potentials midway between those of the film's equilibria with its two neighbouring solids. In rev-vdW-DF2's tests of this slab with Cl, CO and an adatom, a finer k-mesh than the energies' moved an energy of adsorption by up to 0.02 eV (1.8%), a wider cell (where the site was the same) by 0.03 eV (2.3%), and more held layers by 0.09 eV (7.4%), where the percentages are of those energies' mean size. Its outer atoms shift off their symmetric places, in patterns that lie within 0.02 eV a cell of one another. The film is taken to be this form of the crystal, though it may grow in another, or be amorphous.", "method": "Plane-wave PAW DFT in our DFT code. rev-vdW-DF2 made the structures and vibrations, from starts that learned potentials proposed, and r²SCAN+rVV10, optB88-vdW and RPBE are single points on those structures. optB88-vdW is close kin to rev-vdW-DF2, so their agreement shows little. RPBE has no dispersion, so it binds large fragments too weakly, to the slab and to each other. A star marks what is adsorbed. Energies are electronic, with no zero-point energy unless they say so. PET-MAD ran with D3 dispersion. The slab is Mo32Si80, with its lowest 64 atoms held, in a cell of 1.65 nm² by 27.5 Å, with a dipole correction. Its k-mesh is 2×2 shifted for structures and 2×2 shifted for energies, which are extrapolated from a Gaussian smearing of 0.2 eV. Each energy had a search for lower electronic states. rev-vdW-DF2's also tested for a magnet, and the other methods have spin only where it found one. In a bond or a structure the slab's atoms are marked (s) and the layer's (l), and z is from the slab's highest atom under the layer alone. Atoms count as bonded within 1.22 times the sum of their covalent radii plus 0.1 Å, and hollows of different stacking aren't told apart. Wavenumbers are with the slab held still, so by the reduced mass the stretch of a bond to one of its atoms is too low, by up to about half where that atom is much the lighter. The layer is held still too, so the stretch of a heavy atom's bond to one of its light atoms can be several times too low. The layer's copies are spectators, and whatever the equation names is added to them. Every structure has that same count, which stay whole on the slab but are arranged anew, and its energy is taken against the layer alone, as its own search arranged it, which needn't be the lowest way. What is added can squeeze the spectators into the rest of a small cell, which can cost more than on a wide face at this coverage. Only a metal atom that is added, bare or in a complex, may bond to spectators, and not if one of its ligands is their like. Any other bond to one counts as another species, and so as another step. Whether such a layer would form, or last at a process's temperature, isn't tested here.", "the_layer_alone_in_rev-vdW-DF2": {"copies_by_their_bonds": {"C to 1 Si": 6}}, "known_errors": ["Against 9 binding energies of H, O and small molecules on Ru, Rh and Ir, derived from measurements, the mean absolute error was 0.33 eV (29% of the mean size) in rev-vdW-DF2, 0.49 (43%) in r²SCAN+rVV10, 0.33 (29%) in optB88-vdW and 0.29 (25%) in RPBE. In rev-vdW-DF2, all of them were too strong. RPBE's error is mostly that of NH₃ and two alkanes, which it binds too weakly or not at all. In rev-vdW-DF2, 7 differences between them of over 0.2 eV (0.61 on average) were 25% off, and 100% had the right sign. So rev-vdW-DF2 missed our pass mark (0.2 eV and 25%, with differences under 50% off and 85% right in sign). Trends between faces are barely tested. No measured case had a halogen, a precursor or a large ligand, or was on Mo or a compound.", "That check is of clean faces. Among spectators only two values were checked, water's binding among O on Ru and CO's barrier to burning among O on Rh (with 0.44 of a layer, against the measured 0.5), and the mean absolute error was 0.18 eV (20% of the mean size) in rev-vdW-DF2, 0.33 (37%) in r²SCAN+rVV10, 0.18 (21%) in optB88-vdW and 0.27 (30%) in RPBE. These are too few for a pass.", "A lower arrangement may exist. A fragment that is no step's reactant has seldom had such a start.", "Of 161 random states and tops on covered faces, a search twice as long from another seed found one lower by over 0.1 eV for 29 (18%), by 1.12 eV at most, and only a higher one for 25. It found one for 1 of the 2 that had none.", "In 14 random cases with no spin in the narrower cells, VASP's r²SCAN+rVV10 gave the saddles' heights over their two ends within 0.008 eV of this program's on average (1.0% of their mean size), and 0.04 eV at worst."], "search": "The learned potential PET-MAD relaxed 72 starts, and then 32 changes to the lowest. Some were set aside, as it bonded to a spectator (24 starts); it broke up (4 starts); two spectators came within bonding distance (2 starts). Another learned potential relaxed the lowest again. DFT relaxed 4 of the proposed structures.", "reaction": "2 HI(g) + SiH4(g) → SiHI2* + 2.5 H2(g)", "its_energy_eV": {"covered": {"rev-vdW-DF2": -1.37, "r²SCAN+rVV10": -1.43, "optB88-vdW": -1.53, "RPBE": 0.24, "range": "1.77 eV, 155% of their mean size (0.16 eV without RPBE)", "signs": "differ, but only by RPBE's"}, "clean": {"rev-vdW-DF2": -2.67, "r²SCAN+rVV10": -2.79, "optB88-vdW": -2.77, "RPBE": -1.76}}, "rise_from_the_clean_face_eV": {"rev-vdW-DF2": 1.3, "r²SCAN+rVV10": 1.36, "optB88-vdW": 1.24, "RPBE": 2.01, "range": "0.77 eV, 52% of their mean size (0.12 eV without RPBE)", "signs": "agree"}, "in_rev-vdW-DF2": {"bonded": "I to 1 Si; Si to 1 Si", "bonded_on_the_clean_face": "Si to 1 Si", "bonds_to_the_slab_Å": {"I1–Si(s)": [3.0], "Si2–Si(s)": [2.43]}, "own_bonds_Å": {"I1–Si2": 2.55, "Si2–H3": 1.5, "Si2–I4": 2.52}, "bader_charge_e": -0.18, "bader_charges_e": {"I1": -0.37, "Si2": 1.23, "H3": -0.61, "I4": -0.43}, "work_function_eV": {"the_layer_alone": 4.54, "with_it": 4.69}, "wavenumbers_cm-1": "37 44 51 60 71 96 210 298 331 649 663 2092", "to_the_nearest_spectators_Å": ["H3–H(l) 1.89", "I4–H(l) 2.86", "I1–H(l) 3.22"], "structure_Å": "I1 0.00 0.00 2.56; Si2 2.41 -0.70 2.12; H3 2.96 0.66 1.85; I4 3.16 -1.15 4.49; Si(s) -0.50 1.14 -0.17; Si(s) 2.58 -1.93 0.03; H(l) 4.72 1.36 1.96; H(l) 2.05 -3.60 3.52; H(l) -1.20 2.79 3.63"}, "notes": ["Some of the clean face's values are from a cell of another width."], "doubts": ["Some of these results are doubtful; see the notes after them."], "notes_on_the_results": {"doubts": ["In rev-vdW-DF2 1 of 5 starts of SiHI2* on the clean face didn't stay as they were. The lowest of those became SiHI* + I*, 0.23 eV below the given state, which may be short-lived."]}, "run_times": ["a search for a fragment's layers with the learned potential PET-MAD (212 atoms): 7,600 s on 16 vCPUs (AMD EPYC).", "anneals by molecular dynamics, and relaxations with a learned potential, and not DFT (172 atoms): 122 s on one shared H100.", "relaxations with a learned potential, and not DFT, 2 runs (172 to 176 atoms): 3 to 4 s each on one shared H100.", "rev-vdW-DF2 relaxation of a slab in our DFT code, 9 runs (172 to 176 atoms): 192 to 871 s each on 16 vCPUs (AMD EPYC, Intel Xeon).", "rev-vdW-DF2 single point on a slab in our DFT code, with a search for lower electronic states, 3 runs (172 to 176 atoms): 104 to 389 s each on 16 vCPUs (AMD EPYC, Intel Xeon).", "a search for a fragment's poses with the learned potential PET-MAD (116 atoms): 771 s on 16 vCPUs (Intel Xeon).", "a search for a fragment's poses among spectators with the learned potential PET-MAD (176 atoms): 1,427 s on 16 vCPUs (Intel Xeon).", "r²SCAN+rVV10 single point on a slab in our DFT code, with a search for lower electronic states, 2 runs (172 to 176 atoms): 201 to 367 s each on 16 vCPUs (AMD EPYC, Intel Xeon).", "optB88-vdW single point on a slab in our DFT code, with a search for lower electronic states, 2 runs (172 to 176 atoms): 44 to 65 s each on 16 vCPUs (AMD EPYC).", "RPBE single point on a slab in our DFT code, with a search for lower electronic states, 2 runs (172 to 176 atoms): 38 to 59 s each on 16 vCPUs (AMD EPYC).", "rev-vdW-DF2 force constants of an adsorbate by finite differences in our DFT code (176 atoms): 484 s on 16 vCPUs (AMD EPYC)."]}